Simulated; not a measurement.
{"formula": "Tl2AgUSe4", "space_group": "P2/m", "property": "effective masses", "method": {"name": "r²SCAN+rVV10 without spin–orbit coupling or phonons, as the bare bands' conductivity masses, averaged over each edge's carriers at 300 K", "program": "The DFT code and BoltzTraP2 26.3.1"}, "notes": ["A carrier's mass is the harmonic mean over directions.", "The distance to the next band is the least at one k-point, among the states within 0.1 eV of the edge.", "The moments are held in their order, which a real crystal may have lost at 300 K. Another order, even of nearly the same energy, can halve or double a heavy mass.", "In reality an actinide's 5f bands are much changed by spin–orbit coupling and by correlation, which are left out, so the figures for any edge that is made of them are only a rough guide.", "The remaining notes are on the crystal's structure and ground state.", "A partly filled 5f shell has several states in r²SCAN, and a calculation can end in one that is up to 0.1 eV per atom above the lowest, with another gap and another ranking of the magnetic orders.", "The ground state's moments on uranium are the spins alone, without the orbital moments that spin–orbit coupling brings. The real moments on uranium, and their order, may be quite different, or they may vanish.", "r²SCAN puts the filled 5f levels of uranium too high and the empty ones too low, so the real gap may be much wider than r²SCAN's.", "The ground state's two gaps alone don't show whether spin–orbit coupling has inverted the bands.", "r²SCAN+rVV10 can choose the wrong magnetic order, or give one to a crystal that really has none."], "caution": "Some of these results are doubtful; see the notes after them.", "structure": {"cell": {"a": 6.678, "b": 4.201, "c": 8.058, "beta": 107.36}, "sites": [["Tl", "1a", 0, 0, 0], ["Tl", "1e", 0.5, 0.5, 0], ["Ag", "1f", 0, 0.5, 0.5], ["U", "1g", 0.5, 0, 0.5], ["Se", "2m", 0.2524, 0, 0.7094], ["Se", "2n", 0.2702, 0.5, 0.2939]], "relaxed_in": "r²SCAN+rVV10", "starting_structure": "a calculated one from the Alexandria database"}, "values": {"electron_mass_mₑ": 3.8, "electron_masses_by_direction_mₑ": {"along b": 2.6, "at 2° from [10−1]": 3.5, "at 13° from [101]": 8.8}, "electron_density_of_states_mass_mₑ": 5.3, "effective_density_of_conduction_states_at_300_K_per_cm3": 3e+20, "distance_to_the_next_conduction_band_of_its_spin_eV": 0.1, "hole_mass_mₑ": 0.45, "hole_masses_by_direction_mₑ": {"at 11° from [10−1]": 0.29, "along b": 0.51, "along [101]": 0.81}, "hole_density_of_states_mass_mₑ": 0.65, "effective_density_of_valence_states_at_300_K_per_cm3": 1.3e+19, "distance_to_the_next_valence_band_of_its_spin_eV": 0.28}, "ground_state": {"method": "r²SCAN+rVV10", "program": "dft", "energy_above_hull_meV_per_atom": 45, "magnetic_order": "antiferromagnetic"}, "notes_on_the_results": {"notes": ["The gap of these bands, 0.12 eV, is well under HSE06's, 0.84, so a light band's mass is probably too light.", "The magnetic cell is twice as large as the crystal's primitive cell. That folds the bands, so the next band can be the same one, brought from another wavevector."], "on_the_method": {"known_error": "We have no test on magnets or on bands as narrow as its electrons', whose masses depend strongly on the functional, and whose real carriers often hop as small polarons."}}, "run_times": {"this_property": ["r²SCAN+rVV10 single point with band energies, 7 runs (16 atoms, 192 k-points, spin-polarised): from 53 s (bands at 1 k-point) to 6.0 min (bands at 320 k-points) on 16 vCPUs, summing to 20 min.", "BoltzTraP2, band interpolation and Boltzmann transport (16 atoms, 10 bands, 772 irreducible k-points): 27 s on 4 vCPUs (Intel Xeon).", "Together these used 5.4 vCPU-hours."]}}